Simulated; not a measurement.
{"formula": "Rb2Ga2O(PO4)2", "space_group": "P-1", "property": "relaxed structure and formation energy", "method": {"name": "r²SCAN", "program": "dft", "known_error": "On oxides and halides in our tests, it missed measured formation enthalpies by 0.07 eV per atom and volumes by 1% on average. Its competing phases and elements may have used any of our builds. Put on one zero, their energies agreed within 0.13 meV per atom in nine of ten, but about one magnetic run in fifty ended in another state."}, "notes": ["A learned potential took the relaxation's first steps, and DFT finished it. No distortion of lower symmetry was looked for, except any that an order of spins or orbitals brings, so the crystal may be unstable against one.", "The hull is built from a list of measured and predicted phases of these elements, in the same method. Most of those were relaxed by a learned potential and then loosely by DFT, which in a few left the potential's cell as it was.", "A label such as O1 counts that element's sites, in the structure's order.", "The formation energy is relative to bcc Rb, α-Ga, black P (measured enthalpies usually start from red P or else from white P, which lies higher) and O₂ molecules.", "Our list of phases has no other structure of this formula, so none was compared.", "The gap in r²SCAN is typically 20 to 30% too narrow, by our tests."], "values": {"formation_energy_eV_per_atom": -2.35, "energy_above_hull_meV_per_atom": 10, "cohesive_energy_eV_per_atom": 4.98, "band_gap_eV": 4.79, "gap_is_direct": false, "least_direct_gap_eV": 4.95, "density_g_per_cm3": 3.65, "volume_Å3_per_atom": 15.68, "magnetic_order": "none", "dimensions_of_bonding": 3, "is_polar": false, "nearest_neighbours_Å": {"P–O": 1.49, "Ga–O": 1.76, "Rb–O": 2.82}, "neighbours": {"Rb": "11 O at 2.82 to 3.65 Å and 1 Ga at 3.64 Å [1 more O at 4.01 Å]", "Ga": "4 O at 1.76 to 1.86 Å [GaO₄ tetrahedron, angles 104 to 117°]", "P": "4 O (1 at 1.49 and 3 at 1.56 Å)", "O1": "2 Ga at 1.76 Å (180° apart) and 2 Rb at 3.42 Å", "O2": "1 P at 1.56 Å, 1 Ga at 1.84 Å (P–O–Ga 127°) and 2 Rb at 3.16 and 3.65 Å", "O3 and O5": "1 P at 1.56 Å, 1 Ga at 1.85 to 1.86 Å (P–O–Ga 127°) and 2 Rb at 3.19 to 3.29 Å", "O4": "1 P at 1.49 Å and 3 Rb (1 at 2.82, 1 at 2.98 and 1 at 3.07 Å)"}, "shortest_distances_of_other_pairs_Å": {"Ga–Ga": 3.52, "Rb–P": 3.57}, "lowest_mixture_of_other_formulas": [{"formula": "Rb3Ga2(PO4)3", "space_group": "Cmc2_1", "share_of_atoms": 0.889, "formation_energy_eV_per_atom": -2.394, "structure_is_by_analogy": true}, {"formula": "Ga2O3", "space_group": "C2/m", "share_of_atoms": 0.111, "formation_energy_eV_per_atom": -2.087, "structure_is_from": "the Materials Project"}], "energy_above_that_mixture_meV_per_atom": 10}, "structure": {"cell": {"a": 4.864, "b": 7.173, "c": 7.676, "alpha": 97.12, "beta": 107.31, "gamma": 108.57}, "sites": [["Rb", "2i", 0.2106, 0.8065, 0.6533], ["Ga", "2i", 0.172, 0.2456, 0.9735], ["P", "2i", 0.3815, 0.6582, 0.2411], ["O", "1a", 0, 0, 0], ["O", "2i", 0.0586, 0.6728, 0.216], ["O", "2i", 0.326, 0.4282, 0.2045], ["O", "2i", 0.3896, 0.226, 0.5677], ["O", "2i", 0.4751, 0.7419, 0.0798]], "relaxed_in": "r²SCAN", "before_relaxation": {"source": "a calculated one from the Open Quantum Materials Database", "space_group": "P-1", "cell": {"a": 4.822, "b": 7.106, "c": 7.664, "alpha": 96.95, "beta": 107.76, "gamma": 108.39}, "sites": [["Rb", "2i", 0.2303, 0.8081, 0.6613], ["Ga", "2i", 0.1681, 0.246, 0.9687], ["P", "2i", 0.3881, 0.6576, 0.2486], ["O", "1a", 0, 0, 0], ["O", "2i", 0.0626, 0.6748, 0.229], ["O", "2i", 0.3268, 0.4236, 0.2065], ["O", "2i", 0.3728, 0.2278, 0.5594], ["O", "2i", 0.472, 0.7431, 0.083]]}}, "notes_on_the_results": {"notes": ["Through its 4 O, Ga shares corners with 1 Ga (Ga–O–Ga 180°) and 3 P. Through its 4 O, P shares corners with 3 Ga. That count leaves out Rb.", "The relaxed crystal is itself among the listed phases, one from OQMD.", "No moments survive from a start with parallel spins.", "The band gap is indirect, from a point near k = (0.48, −0.39, 0.23) to Γ. The least direct gap lies at Γ. Here k is in the reciprocal axes of the conventional cell."]}, "run_times": {"relaxation_and_ground_state": ["The learned potential PET-MAD, first guess at the structure, which DFT may not use (15 atoms): 25 s on 4 vCPUs (AMD EPYC).", "r²SCAN single point, 2 runs (15 atoms): 9 s (192 k-points) and 10 s (48 k-points, spin-polarised) on 16 vCPUs.", "r²SCAN relaxation (15 atoms, 48 k-points, 7 steps): 8 s on 16 vCPUs (AMD EPYC).", "r²SCAN single point with band energies, 2 runs (15 atoms, 48 k-points): 10 s (bands at 184 k-points) and 20 s (bands at 45 k-points) on 16 vCPUs.", "Together these used 17 vCPU-minutes."]}}